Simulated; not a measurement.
{"formula": "K7O2ICl2", "space_group": "I4/mmm", "property": "refractive index and optical absorption", "method": {"name": "r²SCAN+rVV10 by independent particles, moved to HSE06's gap, without excitons, local fields, phonons or spin–orbit coupling", "program": "dft", "known_error": "In our tests on 54 crystals with direct gaps over 1.2 eV, it missed the refractive index measured below the gap by 3% on average, while Abbe numbers were about a quarter too high, and absorption near the edge was often only half the measured."}, "notes": ["If p, d or f levels of I form a band edge, spin–orbit coupling mixes them, which can brighten a weak or forbidden transition, though not one that parity forbids, and can shrink the spread between polarisations.", "The onsets share the error of HSE06's gap. In our tests on 150 semiconductors to which it gave 1 to 4 eV, HSE06 missed the measured gap by 0.3 eV on average, and was up to about 1 eV too narrow in ionic ones.", "The remaining notes are on the crystal's structure and ground state.", "The gap in r²SCAN+rVV10 is typically 20 to 30% too narrow, by our tests."], "values": {"refractive_index_at_long_wavelengths": 1.63, "electronic_permittivity": 2.64, "refractive_index_at_589_nm": 1.7, "birefringence_at_long_wavelengths": 0.016, "birefringence_at_589_nm": 0.002, "abbe_number": null, "onset_of_direct_absorption_at_1_per_μm_eV": 2.34, "onset_above_band_gap_eV": 0.21, "onset_of_direct_absorption_at_10_per_μm_eV": 5.55, "direct_absorption_at_589_nm_per_μm": 0, "efficiency_of_an_ideal_solar_cell_0.5_μm_thick_by_direct_absorption_percent": 14.1}, "structure": {"cell": {"a": 5.145, "c": 26.164}, "sites": [["K", "2a", 0, 0, 0], ["K", "4e", 0, 0, 0.1968], ["K", "8g", 0, 0.5, 0.1017], ["O", "4e", 0, 0, 0.1015], ["I", "2b", 0, 0, 0.5], ["Cl", "4e", 0, 0, 0.3159]], "relaxed_in": "r²SCAN+rVV10", "starting_structure": "a calculated one from the Alexandria database"}, "ground_state": {"method": "r²SCAN+rVV10", "program": "dft", "energy_above_hull_meV_per_atom": 23, "magnetic_order": "none"}, "notes_on_the_results": {"notes": ["Every transition is moved up by 0.92 eV, which makes the least direct gap 2.13 eV, as in HSE06. That is also its band gap.", "The transition across r²SCAN+rVV10's least direct gap, at Γ, is weak: its Kane energy 2|p|²/m is 0.22 eV, as a mean over polarisations (0.32 across c and 0.00 along c). That is summed over the 2 transitions within about 0.03 eV of the lowest. No transition at that point up to 3.0 eV higher has a mean Kane energy of 1 eV.", "Some polarisation reaches 1 per μm at 2.18 eV, and at 2.42 eV all of them do, a spread of 0.24 eV. By axis, it is first reached at 2.18 eV across c and 2.42 eV along c. In between, the strongest absorption falls back to 1.4 per μm, at 2.42 eV.", "Up to 9 eV, the mean ε₂, smoothed by 0.1 eV, has peaks of 1.1 at 5.9 eV and 3.6 at 8.8 eV.", "The mean index rises by 0.0135 from 656 to 486 nm, for an Abbe number of 51.8, which doesn't count, since the crystal absorbs at or near those wavelengths.", "Sunlight (AM1.5G) offers 12.0 mA/cm² above the band gap of 2.13 eV, of which a film 500 nm thick on a mirror, with no reflection at its front, absorbs 8.4. With only the radiative loss of a perfect absorber with that gap, a film's efficiency would be 14.1%."]}, "run_times": {"this_property": ["HSE06 single point with band energies (12 atoms, 49 k-points, bands at 2 k-points): 24 s on 16 vCPUs (Intel Xeon).", "r²SCAN+rVV10 single point with independent-particle optics (12 atoms, 64 k-points, 115 bands, k·p interpolation between the k-points): 65 s on 4 vCPUs (Intel Xeon).", "r²SCAN+rVV10 single point with independent-particle optics (12 atoms, 64 k-points, 1 k-point for the optics, 20 empty bands): 25 s on 4 vCPUs (Intel Xeon).", "Together these used 12 vCPU-minutes."]}}